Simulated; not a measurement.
{"formula": "CsPuO4", "space_group": "P2_1/c", "property": "band gap", "method": {"name": "HSE06, without phonons or spin–orbit coupling", "program": "dft", "known_error": "We have no test on such magnets, and in our tests on four magnetic dioxides of actinides HSE06 missed the measured gap by 0.3 eV on average."}, "notes": ["The least direct gap is taken within one spin.", "Spin–orbit coupling, which is left out, splits a partly filled f shell, and may change this gap markedly.", "Coordinates of k are in the reciprocal axes of the conventional cell.", "The remaining notes are on the crystal's structure and ground state.", "A partly filled 5f shell has several states in r²SCAN, and a calculation can end in one that is up to 0.1 eV per atom above the lowest, with another gap and another ranking of the magnetic orders.", "r²SCAN puts the filled 5f levels of plutonium too high and the empty ones too low, so the real gap may be much wider than r²SCAN's, as it was by 1.5 to 2 eV in our tests of three dioxides.", "r²SCAN can choose the wrong magnetic order, or give one to a crystal that really has none."], "caution": "The crystal's structure or ground state is in some doubt; see the notes after the results.", "values": {"band_gap_eV": 3.21, "gap_type": "between opposite spins", "valence_top_at": "Γ", "conduction_bottom_at": "zone-boundary point k = (0.5, 0, 0)", "least_direct_gap_eV": 3.24, "least_direct_gap_at": "Γ", "band_gap_with_spin_orbit_eV": null}, "structure": {"cell": {"a": 6.438, "b": 8.266, "c": 8.336, "beta": 91.25}, "sites": [["Cs", "4e", 0.4791, 0.2173, 0.2459], ["Pu", "2a", 0, 0, 0], ["Pu", "2c", 0, 0, 0.5], ["O", "4e", 0.0694, 0.5131, 0.2263], ["O", "4e", 0.0865, 0.2242, 0.0032], ["O", "4e", 0.2671, 0.5587, 0.5401], ["O", "4e", 0.2684, 0.5434, 0.9559]], "relaxed_in": "r²SCAN", "starting_structure": "a guess, made by putting other elements into another crystal's structure, and relaxing or resizing it with learned potentials"}, "ground_state": {"method": "r²SCAN", "program": "dft", "energy_above_hull_meV_per_atom": 0, "band_gap_eV": 1.74, "band_gap_with_spin_orbit_eV": 0.92, "magnetic_order": "ferrimagnetic"}, "notes_on_the_results": {"notes": ["The valence top is in the spin of the negative moments, and the conduction bottom in the other.", "HSE06 with spin–orbit coupling isn't set up here for magnets. The change that the coupling makes in r²SCAN would leave a gap of 2.40 eV, but what it does to this partly filled shell there needn't hold in HSE06.", "The remaining notes are on the crystal's structure and ground state.", "The ground state's moments on plutonium are the spins alone, without the orbital moments that spin–orbit coupling brings. The real moments on plutonium, and their order, may be quite different, or they may vanish.", "Its opposed Pu moments are equal, as in an antiferromagnet, and it counts as ferrimagnetic only because no symmetry relates their sites."]}, "run_times": {"this_property": ["HSE06 single point, 2 runs (24 atoms, 16 k-points, spin-polarised): 7.2 to 9.7 min each on 16 vCPUs (Intel Xeon).", "PBEsol+U single point, 2 runs (24 atoms, 8 k-points, spin-polarised): 39 to 60 s each on 4 vCPUs (Intel Xeon).", "PBEsol+U search for the lowest filling of the orbitals (24 atoms, 8 k-points, spin-polarised, light settings): 31 s on 4 vCPUs (Intel Xeon).", "Together these used 4.7 vCPU-hours."]}}